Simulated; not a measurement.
{"formula": "Bi2TeSe2", "space_group": "Immm", "property": "spin–orbit splittings at the band edges", "method": {"name": "r²SCAN with spin–orbit coupling", "program": "dft", "known_error": "In our tests on 11 semiconductors with no atom heavier than tellurium, r²SCAN's split-off energies were typically 5% under the measured ones (in Carrier and Wei, arXiv:cond-mat/0403409), while its gaps are usually too narrow, and its spin splittings have had only one test against measurement (Sakano et al., arXiv:1205.3005)."}, "notes": ["The bands, and so the gap, were made self-consistent with spin–orbit coupling, with no atom moved.", "The remaining notes are on the crystal's structure and ground state.", "Without spin–orbit coupling, the gap in r²SCAN+rVV10 of a compound of Pb, Bi or Po can be far wider than the real one, as it is in PbTe and Bi₂Te₃.", "With spin–orbit coupling a gap in r²SCAN+rVV10 is usually too narrow, so it needn't be nearer the real one than the gap without."], "caution": "The crystal's structure or ground state is in some doubt; see the notes after the results.", "structure": {"cell": {"a": 4.267, "b": 5.841, "c": 13.392}, "sites": [["Bi", "4i", 0, 0, 0.1681], ["Te", "2b", 0, 0.5, 0.5], ["Se", "4j", 0.5, 0, 0.3177]], "relaxed_in": "r²SCAN+rVV10", "starting_structure": "a calculated one from the Alexandria database"}, "values": {"r²SCAN_gap_without_the_coupling_eV": 0.49, "r²SCAN_gap_with_the_coupling_eV": 0.0}, "measured": ["Measured on Bi2TeSe2 (alloy, R-3m): band gap 0.25 eV (ARPES at 10-80 K)."], "ground_state": {"method": "r²SCAN+rVV10", "program": "dft", "energy_above_hull_meV_per_atom": 110, "magnetic_order": "none"}, "notes_on_the_results": {"notes": ["With the coupling any gap is under 0.05 eV in this functional, so there are no band edges to tell of.", "The remaining notes are on the crystal's structure and ground state.", "Another structure of this formula, one from the Materials Project in space group R3m, lies 109 meV per atom below the crystal."]}, "run_times": {"this_property": ["r²SCAN single point, 2 runs (5 atoms): 8 s (60 k-points) and 8 s (240 k-points) on 4 vCPUs (AMD EPYC).", "r²SCAN single point with band energies, 2 runs (5 atoms, 144 k-points): 9 s (bands at 36 k-points) and 15 s (bands at 165 k-points) on 4 vCPUs (AMD EPYC).", "r²SCAN+SOC single point with band energies (5 atoms, 96 k-points, with a search for the band edges over many further k-points): 11 s on 16 vCPUs (AMD EPYC).", "Together these used 5.6 vCPU-minutes."]}}